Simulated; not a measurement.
{"formula": "Ca2FeAsO6", "space_group": "P4mm", "property": "phonon spectrum", "method": {"name": "harmonic phonons by finite displacements in r²SCAN+U", "program": "Our DFT code for the forces and phonopy 4.13 for the interpolation, with our own scripts for the force constants and sums", "known_error": "In our tests of r²SCAN, 11 of 136 crystals with a measured structure had an imaginary mode, and in 7 crystals whose lowest mode was at 20i to 73i cm⁻¹, VASP's lay within 9 cm⁻¹ of it."}, "notes": ["The force constants are from frozen waves at 6 distinct wavevectors, on a superlattice that is at least 9 Å across.", "The LO–TO splitting is from Born charges and ε∞ found by perturbation theory in our DFT code with PBEsol+U, on the crystal as relaxed in PBEsol+U, with a U of 3.5 eV on Fe, so the longitudinal modes and the highest frequency are less sure than the rest.", "The optical frequencies at Γ are without the shift of the longitudinal modes.", "The zone's boundary is listed only where a wave doubles the cell.", "The dispersion's lines are in the reciprocal axes of the conventional cell, and run from Γ up to the wave that doubles the primitive cell. A point with * is interpolated, which is least sure for the lowest branches, and can make a real mode imaginary. At ζ = 0 the longitudinal modes have their shift for that direction. On a superlattice under 10 Å across, a low mode with * can be off by half or more, as one was in our test of HfVGe. Here the interpolation may well make the lowest modes too soft.", "A negative frequency is an imaginary one.", "The remaining notes are on the crystal's structure and ground state.", "In our tests on oxides, the gap in r²SCAN with a U missed measured ones by 0.5 eV on average, and was about as often too wide as too narrow.", "r²SCAN+U can choose the wrong magnetic order, or give one to a crystal that really has none."], "caution": "Some of these results are doubtful; see the notes after them.", "structure": {"cell": {"a": 5.131, "c": 4.551}, "sites": [["Ca", "2c", 0.5, 0, 0], ["Fe", "1a", 0, 0, 0.4586], ["As", "1b", 0.5, 0.5, 0.4426], ["O", "1a", 0, 0, 0.862], ["O", "1b", 0.5, 0.5, 0.8179], ["O", "4d", 0.2627, 0.2627, 0.3371]], "relaxed_in": "r²SCAN+U (U = 2.5 eV on Fe)", "starting_structure": "a calculated one from the Alexandria database"}, "values": {"has_imaginary_modes": true, "most_imaginary_frequency_cm-1": -19, "most_imaginary_at": "Z", "highest_frequency_cm-1": 829, "optical_frequencies_at_gamma_cm-1": [116, 154, 154, 188, 194, 194, 200, 200, 224, 239, 249, 249, 259, 316, 316, 370, 370, 434, 446, 446, 480, 572, 619, 700, 700, 778, 815], "highest_longitudinal_frequency_at_gamma_cm-1": 823, "frequencies_at_zone_boundary_cm-1": {"Z": [-19, -19, 80, 80, 115, 159, 182, 182, 196, 204, 224, 224, 234, 253, 253, 271, 316, 316, 389, 389, 432, 432, 478, 525, 566, 659, 700, 700, 809, 829], "A": [28, 28, 88, 124, 155, 165, 174, 174, 193, 193, 247, 247, 250, 260, 327, 336, 336, 343, 429, 429, 432, 490, 490, 495, 587, 691, 691, 740, 742, 812], "R": [30, 63, 69, 93, 136, 175, 193, 195, 212, 221, 228, 234, 246, 253, 276, 317, 317, 318, 368, 403, 444, 472, 492, 535, 557, 638, 659, 762, 793, 824], "X": [87, 111, 117, 120, 173, 173, 176, 199, 212, 212, 240, 242, 242, 267, 283, 303, 329, 346, 354, 382, 409, 430, 543, 551, 560, 617, 659, 776, 805, 810], "M": [127, 131, 131, 131, 134, 166, 166, 167, 240, 240, 246, 265, 265, 286, 324, 337, 337, 342, 352, 352, 414, 493, 516, 516, 613, 691, 691, 729, 772, 779]}, "dispersion_cm-1": {"(ζ, 0, 0)": {"ζ = 0": [0, 0, 0, 116, 154, 171, 188, 194, 195, 200, 204, 223, 239, 249, 253, 259, 316, 366, 370, 403, 434, 446, 480, 512, 572, 619, 700, 778, 785, 815], "ζ = 1/4*": [52, 63, 116, 127, 165, 177, 178, 198, 203, 204, 220, 227, 245, 253, 265, 281, 308, 361, 374, 389, 430, 432, 515, 523, 566, 618, 685, 777, 793, 814], "ζ = 1/2": [87, 111, 117, 120, 173, 173, 176, 199, 212, 212, 240, 242, 242, 267, 283, 303, 329, 346, 354, 382, 409, 430, 543, 551, 560, 617, 659, 776, 805, 810]}, "(ζ, ζ, 0)": {"ζ = 0": [0, 0, 0, 116, 154, 171, 188, 194, 195, 200, 204, 223, 239, 249, 253, 259, 316, 366, 370, 403, 434, 446, 480, 512, 572, 619, 700, 778, 785, 815], "ζ = 1/4*": [82, 96, 136, 138, 153, 169, 180, 185, 218, 232, 236, 239, 250, 254, 274, 299, 334, 346, 362, 371, 427, 457, 509, 559, 559, 616, 695, 773, 778, 807], "ζ = 1/2": [127, 131, 131, 131, 134, 166, 166, 167, 240, 240, 246, 265, 265, 286, 324, 337, 337, 342, 352, 352, 414, 493, 516, 516, 613, 691, 691, 729, 772, 779]}, "(0, 0, ζ)": {"ζ = 0": [0, 0, 0, 116, 154, 154, 188, 194, 194, 200, 200, 223, 242, 249, 249, 302, 316, 316, 370, 370, 446, 446, 480, 502, 572, 657, 700, 700, 809, 823], "ζ = 1/4*": [55, 55, 101, 107, 107, 115, 178, 178, 196, 222, 224, 224, 229, 248, 248, 288, 316, 316, 380, 380, 440, 440, 479, 514, 569, 658, 700, 700, 808, 826], "ζ = 1/2": [-19, -19, 80, 80, 115, 159, 182, 182, 196, 204, 224, 224, 234, 253, 253, 271, 316, 316, 389, 389, 432, 432, 478, 525, 566, 659, 700, 700, 809, 829]}}, "density_of_states": {"bin_width_cm-1": 50, "percent_of_modes": [1, 6, 8, 12, 15, 9, 8, 6, 6, 3, 5, 3, 3, 4, 2, 4, 4], "percent_imaginary": 0.3}, "mean_frequency_cm-1": null, "zero_point_energy_meV_per_atom": null, "vibrational_entropy_J_per_K_mol_atoms": null, "isochoric_heat_capacity_J_per_K_mol_atoms": null}, "ground_state": {"method": "r²SCAN+U", "program": "our DFT code", "energy_above_hull_meV_per_atom": 126, "magnetic_order": "antiferromagnetic"}, "notes_on_the_results": {"notes": ["There are imaginary modes at 1 of the 6 wavevectors that were calculated. The lowest calculated mode is 19i cm⁻¹ at Z. It has 73% of its kinetic energy on O and 17% on Ca. O moves furthest. So the crystal would probably distort at 0 K, unless zero-point motion prevents it. Heat can make such a structure stable, which harmonic phonons can't show. The interpolation between the waves goes down to 42i cm⁻¹, which may be its own error.", "The sums over the modes don't count as values, since they need every mode to be real. With every imaginary mode, which is 0.3% of all, taken as a real one of the same size, the sums over the zone give a mean frequency of 354 cm⁻¹, a zero-point energy of 65.8 meV per atom, and at 298 K an entropy of 20.3 and a heat capacity of 19.2 J/(K·mol of atoms).", "The forces are those of its calculated antiferromagnetic order at 0 K."]}, "run_times": {"this_property": ["Our DFT code, r²SCAN+U single point (20 atoms, 4×4×4 k-mesh, spin-polarised): 30 s on 4 vCPUs (Intel Xeon).", "Our DFT code, r²SCAN+U single point, 51 runs (spin-polarised): from 10 s (20 atoms, 4×4×4 k-mesh) to 28 s (40 atoms, 32 k-points) on 16 vCPUs, summing to 16 min.", "Our DFT code, PBEsol+U single point, 2 runs (20 atoms, spin-polarised): 15 s (75 k-points) and 32 s (192 k-points) on 4 vCPUs (Intel Xeon).", "Our DFT code, PBEsol+U relaxation (20 atoms, 75 k-points, spin-polarised, 7 steps): 15 s on 16 vCPUs (AMD EPYC).", "Our DFT code, PBEsol+U single point with band energies, 2 runs (20 atoms, 192 k-points, spin-polarised): 13 s (bands at 17 k-points) and 16 s (bands at 34 k-points) on 16 vCPUs (AMD EPYC).", "Our DFT code, PBEsol+U single point with band energies (20 atoms, 192 k-points, bands at 7 k-points, spin-polarised): 39 s on 4 vCPUs (Intel Xeon).", "Our DFT code, PBEsol+U DFPT permittivity and Born charges with their ground state (20 atoms, 75 k-points, further k-points of its own for the field's response, spin-polarised): 26 s on 16 vCPUs (AMD EPYC).", "phonopy, phonon spectrum and thermal properties from given force constants (10 atoms): 2 s on 4 vCPUs (Intel Xeon).", "phonopy, phonon density of states from given force constants (10 atoms): 1 s on 4 vCPUs (Intel Xeon).", "phonopy, phonon dispersion from given force constants (10 atoms): 2 s on 4 vCPUs (Intel Xeon).", "Together these used 4.8 vCPU-hours."]}}